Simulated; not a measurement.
{"formula": "NaRhO2", "space_group": "R-3m", "property": "point defect", "of": {"defect": "interstitial Rh"}, "method": {"name": "HSE06 supercell at one k-point, with the atoms held where r²SCAN left them after a search in PBEsol, and corrected for its size", "program": "VASP 6.6.1, with our DFT code for the band gap and the permittivities, and pydefect 0.10.1 for the correction"}, "notes": ["Charges from +3 to −1 were calculated, in a supercell of 80 atoms whose images lie 10.3 Å apart. There, at one mean-value k-point, away from Γ, VASP relaxed 16 defect structures with PBEsol, and then, with r²SCAN, the best at each charge that the defect held. A relaxation stops, often at its first step in the second functional, once it is predicted to gain under 4 meV more in the first or 8 meV in the second, and that gain is counted. One that runs out of steps may have up to 50 meV left. The size correction (after Kumagai and Oba) uses a static permittivity of 6.0 to 11.0 by axis.", "VASP then ran HSE06 on four of the defect's structures and on the perfect cell, with the atoms held. Those are the states that were stable in r²SCAN or might become so, with any other spin that lay lowest in PBEsol but that neither of the two could hold, and the hybrid hasn't tested any other charge. The valence-band top is the perfect cell's highest level, moved by r²SCAN's step from its k-point to the true top, and the gap of 3.2 eV is HSE06's by our DFT code.", "Where Rh has a partly filled d or f shell, its levels are less sure, since its structures and spins come from semilocal functionals, and a hybrid too can misplace such a shell.", "Each charge's spin was chosen at a k-point that splits degenerate levels, and in PBEsol unless another came close there, so a higher one may be the true one. Only its likeliest places were calculated, so a lower one may have been missed. Only the nearest neighbours are listed, so longer bonds may be left out.", "In such a compound of Rh, HSE06's gap may be too wide as well as too narrow, and the levels' depths err with it.", "The remaining notes are on the crystal's structure and ground state.", "In our tests on compounds of Rh, Ir, Pd, Pt or Au with oxygen or a halogen, the gap in r²SCAN was typically 30 to 50% narrower than HSE06's, which may itself be too wide."], "caution": "Some of these results are doubtful; see the notes after them.", "structure": {"cell": {"a": 3.116, "c": 15.318}, "sites": [["Na", "3a", 0, 0, 0], ["Rh", "3b", 0, 0, 0.5], ["O", "6c", 0, 0, 0.2337]], "relaxed_in": "r²SCAN", "starting_structure": "a measured one from the Crystallography Open Database"}, "values": {"host_band_gap_eV": 3.22, "stable_charges": [2, 1, 0, -1], "transition_levels": [{"charges": "+2/+1", "above_valence_band_eV": 0.33, "below_conduction_band_eV": 2.88}, {"charges": "+1/0", "above_valence_band_eV": 1.88, "below_conduction_band_eV": 1.34}, {"charges": "0/-1", "above_valence_band_eV": 2.93, "below_conduction_band_eV": 0.29}]}, "ground_state": {"method": "r²SCAN", "program": "our DFT code", "energy_above_hull_meV_per_atom": 0, "magnetic_order": "none"}, "notes_on_the_results": {"notes": ["As the Fermi level rises through the gap, the defect's charge goes from +2 to +1, then 0, then −1. (+2/+1) lies 0.33 eV above the valence-band top and 2.88 eV below the conduction-band bottom. (+1/0) lies 1.88 eV above the valence-band top and 1.34 eV below the conduction-band bottom. (0/−1) lies 2.93 eV above the valence-band top and 0.29 eV below the conduction-band bottom.", "Counting from the valence-band top, the study from r²SCAN's energies, in the same gap, has (+2/+1) at 0.70 eV; (+1/0) at 1.85 eV; (0/−1) at 2.43 eV.", "At a charge of +2, with one unpaired electron and 75% of the atoms' spin on one Rh, it has 2 O at 1.94 Å and 2 Na at 2.35 Å, and 2 Na atoms have moved 0.8 Å away from it. At a charge of +1, it has 2 O at 1.94 Å and 2 Na at 2.35 Å, and 2 Na atoms have moved 0.8 Å away from it. At a charge of 0, with one unpaired electron and 75% of the atoms' spin on one Rh, it has 2 O at 1.96 Å and 2 Na at 2.35 Å, and 2 Na atoms have moved 0.8 Å away from it. At a charge of −1, it has 1 O at 1.78 Å, and one O atom has moved 1.8 Å away from it.", "At a charge of +2, HSE06 leaves a force of 0.9 eV/Å, net of any in the perfect cell, on an atom, so that state might gain up to some tenths of an eV by relaxing."], "on_the_method": {"known_error": "This sort of defect wasn't checked systematically, but donors' levels deeper than 0.1 eV were 0.3 eV from measured ones on average, and anion vacancies' 0.5 eV."}}, "run_times": {"this_property": ["Our DFT code, r²SCAN single point (4 atoms, 256 k-points): 4 s on 4 vCPUs (Intel Xeon).", "Our DFT code, HSE06 single point with band energies (4 atoms, 256 k-points, bands at 3 k-points): 19 s on 16 vCPUs (Intel Xeon).", "Our DFT code, r²SCAN single point with band energies (4 atoms, 500 k-points, bands at 4 k-points): 5 s on 4 vCPUs (Intel Xeon).", "Our DFT code, r²SCAN DFPT Γ-point phonons, permittivity and Born charges with their ground state (4 atoms, 432 k-points, further k-points of its own for the field's response): 22 s on 4 vCPUs (AMD EPYC).", "pydefect, finite-size charge corrections, 21 runs: 2 to 3 s each on 4 vCPUs (AMD EPYC), summing to 57 s.", "Its runs, timed or not, include those on the perfect crystal, and the semilocal search for the defect's structures."]}}